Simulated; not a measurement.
{"material": "amorphous Si₁O₁.₄₅N₀.₃₆ on 4H-SiC", "family": "amorphous insulators on GaN and silicon carbide", "design": {"channel": "4H-SiC", "host": "Si", "guest": null, "share": 0.3, "nitrogen": 0.2}, "what": "one periodic stack of amorphous Si₁O₁.₄₅N₀.₃₆ and 4H-SiC(0001), with two interfaces", "formula": "C120H24N16O66Si159", "method": "Quenched from the melt with the learned potential PET-MAD, and partly relaxed in r²SCAN with the channel's inner planes held. The barriers use this stack's line-up, HSE06 edges for the channel, and dielectric-dependent PBE0 edges for the vibrating glass. The channel is two mirrored halves, whose backs are capped with hydrogen and face each other across a gap.", "check_against_measurements": {"summary": "Barriers for holes were compared with 18 photoemission values from three groups, mostly of simple oxides on GaN. A change of insulator within one group's values was 0.63 eV off, against 1.03 eV for predicting no change, but among the metal oxides alone it was hardly better than predicting no change. Barriers for electrons failed the same check (1.6 eV off, no better than no change), and oxynitrides, the interface's own dipole and the other properties are unchecked.", "properties": {"barrier for holes": {"bar": "missed, with an error in a change of 0.63 eV, where 0.5 was allowed and predicting no change gives 1.03", "least_change_taken_as_resolved": "0.65 eV"}}, "failed": {"barrier for electrons": "an error in a change of 1.63 eV, against a bar of 0.50 and 1.60 for predicting no change"}}, "known_limit": "Against 12 measured cases on GaN and SiC, ten of this method's conduction edges were within about 0.8 eV, as often high as low. MgO's was about 3 eV too low, and that of an oxide of Al and Ti 1.5 eV too high. So a change in the barrier for electrons between insulators was no better than predicting none.", "caveats": ["By our own rule, a cell is partly crystallised if its cations' strongest Bragg peak is over half a perfect crystal's. Glassy ones have 0.15 to 0.4 of it, and some lie between.", "The hybrid's gaps of these glasses can miss those of real films by about 2 eV either way. Silica's is 9.9 eV against a measured 8.9 (Afanas'ev and Stesmans, 2000), and MgO's barriers on GaN are 2.3 eV for holes and 0.1 for electrons, against a measured 1.2 and 2.8 (Supardan and colleagues, 2019)."], "against_photoemission": "This very pair wasn't compared. In the check's SiO₂ on 4H-SiC, the insulator's conduction edge over the channel's valence edge is 0.13 eV above one group's measured value, and the barrier for holes is 0.88 eV above one group's measured value. Nitrogen moves the valence edge, and this design may miss by another amount.", "quench_ps": 13.8, "partly_crystallised": false, "strongest_bragg_peak_of_the_cations": 0.199, "barriers_ev": {"electrons": 2.592, "holes": 1.665}, "r2scan_gap_at_one_k_point_ev": 1.666, "largest_force_left_ev_angstrom": 0.135, "structure_from_learned_potential": {"lattice_angstrom": [[9.228, 5.328, 0.0], [-9.228, 5.328, 0.0], [0.0, 0.0, 45.935]], "sites_fractional": [["Si", 0.9945, 0.5039, 0.598], ["Si", 0.1743, 0.8381, 0.5976], ["Si", 0.0022, 0.0049, 0.5964], ["Si", 0.1781, 0.3543, 0.602], ["Si", 0.3374, 0.677, 0.5976], ["Si", 0.3325, 0.1722, 0.5985], ["Si", 0.5048, 0.5095, 0.5951], ["Si", 0.6713, 0.838, 0.5956], ["Si", 0.5041, 0.0065, 0.5944], ["Si", 0.6672, 0.335, 0.5954], ["Si", 0.8361, 0.6711, 0.5937], ["Si", 0.8332, 0.1695, 0.5959], ["C", 0.1666, 0.6688, 0.584], ["C", 0.3355, 0.0067, 0.5834], ["C", 0.1683, 0.1775, 0.5858], ["C", 0.3367, 0.5093, 0.5833], ["C", 0.5037, 0.8386, 0.5829], ["C", 0.5001, 0.3374, 0.5839], ["C", 0.67, 0.6723, 0.5811], ["C", 0.8363, 0.0049, 0.5824], ["C", 0.6698, 0.1716, 0.5808], ["C", 0.8319, 0.5023, 0.5822], ["C", 0.0074, 0.8396, 0.5828], ["C", 0.0042, 0.3397, 0.5859], ["Si", 0.1664, 0.6666, 0.5423], ["Si", 0.3331, 0.0013, 0.542], ["Si", 0.1669, 0.1695, 0.543], ["Si", 0.3328, 0.5011, 0.5422], ["Si", 0.5006, 0.8336, 0.5416], ["Si", 0.4996, 0.3335, 0.5421], ["Si", 0.6668, 0.6675, 0.5409], ["Si", 0.8337, 0.0008, 0.5415], ["Si", 0.6672, 0.1674, 0.5408], ["Si", 0.8331, 0.5, 0.5414], ["Si", 0.0021, 0.8347, 0.5417], ["Si", 0.0018, 0.3347, 0.543], ["C", 0.1667, 0.5, 0.5282], ["C", 0.3333, 0.8333, 0.5282], ["C", 0.1667, 1.0, 0.5282], ["C", 0.3333, 0.3333, 0.5282], ["C", 0.5, 0.6667, 0.5282], ["C", 0.5, 0.1667, 0.5282], ["C", 0.6667, 0.5, 0.5282], ["C", 0.8333, 0.8333, 0.5282], ["C", 0.6667, 1.0, 0.5282], ["C", 0.8333, 0.3333, 0.5282], ["C", 0.0, 0.6667, 0.5282], ["C", 0.0, 0.1667, 0.5282], ["Si", 0.1667, 0.5, 0.487], ["Si", 0.3333, 0.8333, 0.487], ["Si", 0.1667, 1.0, 0.487], ["Si", 0.3333, 0.3333, 0.487], ["Si", 0.5, 0.6667, 0.487], ["Si", 0.5, 0.1667, 0.487], ["Si", 0.6667, 0.5, 0.487], ["Si", 0.8333, 0.8333, 0.487], ["Si", 0.6667, 1.0, 0.487], ["Si", 0.8333, 0.3333, 0.487], ["Si", 0.0, 0.6667, 0.487], ["Si", 0.0, 0.1667, 0.487], ["C", 0.1667, 0.6667, 0.4732], ["C", 0.3333, 0.0, 0.4732], ["C", 0.1667, 0.1667, 0.4732], ["C", 0.3333, 0.5, 0.4732], ["C", 0.5, 0.8333, 0.4732], ["C", 0.5, 0.3333, 0.4732], ["C", 0.6667, 0.6667, 0.4732], ["C", 0.8333, 0.0, 0.4732], ["C", 0.6667, 0.1667, 0.4732], ["C", 0.8333, 0.5, 0.4732], ["C", 0.0, 0.8333, 0.4732], ["C", 0.0, 0.3333, 0.4732], ["Si", 0.1667, 0.6667, 0.4321], ["Si", 0.3333, 0.0, 0.4321], ["Si", 0.1667, 0.1667, 0.4321], ["Si", 0.3333, 0.5, 0.4321], ["Si", 0.5, 0.8333, 0.4321], ["Si", 0.5, 0.3333, 0.4321], ["Si", 0.6667, 0.6667, 0.4321], ["Si", 0.8333, 0.0, 0.4321], ["Si", 0.6667, 0.1667, 0.4321], ["Si", 0.8333, 0.5, 0.4321], ["Si", 0.0, 0.8333, 0.4321], ["Si", 0.0, 0.3333, 0.4321], ["C", 1.0, 0.5, 0.4186], ["C", 0.1667, 0.8333, 0.4186], ["C", 0.0, 0.0, 0.4186], ["C", 0.1667, 0.3333, 0.4186], ["C", 0.3333, 0.6667, 0.4186], ["C", 0.3333, 0.1667, 0.4186], ["C", 0.5, 0.5, 0.4186], ["C", 0.6667, 0.8333, 0.4186], ["C", 0.5, 1.0, 0.4186], ["C", 0.6667, 0.3333, 0.4186], ["C", 0.8333, 0.6667, 0.4186], ["C", 0.8333, 0.1667, 0.4186], ["Si", 1.0, 0.5, 0.3773], ["Si", 0.1667, 0.8333, 0.3773], ["Si", 0.0, 0.0, 0.3773], ["Si", 0.1667, 0.3333, 0.3773], ["Si", 0.3333, 0.6667, 0.3773], ["Si", 0.3333, 0.1667, 0.3773], ["Si", 0.5, 0.5, 0.3773], ["Si", 0.6667, 0.8333, 0.3773], ["Si", 0.5, 1.0, 0.3773], ["Si", 0.6667, 0.3333, 0.3773], ["Si", 0.8333, 0.6667, 0.3773], ["Si", 0.8333, 0.1667, 0.3773], ["C", 0.1667, 0.6667, 0.3636], ["C", 0.3333, 0.0, 0.3636], ["C", 0.1667, 0.1667, 0.3636], ["C", 0.3333, 0.5, 0.3636], ["C", 0.5, 0.8333, 0.3636], ["C", 0.5, 0.3333, 0.3636], ["C", 0.6667, 0.6667, 0.3636], ["C", 0.8333, 0.0, 0.3636], ["C", 0.6667, 0.1667, 0.3636], ["C", 0.8333, 0.5, 0.3636], ["C", 0.0, 0.8333, 0.3636], ["C", 0.0, 0.3333, 0.3636], ["H", 0.1667, 0.6667, 0.3403], ["H", 0.3333, 0.0, 0.3403], ["H", 0.1667, 0.1667, 0.3403], ["H", 0.3333, 0.5, 0.3403], ["H", 0.5, 0.8333, 0.3403], ["H", 0.5, 0.3333, 0.3403], ["H", 0.6667, 0.6667, 0.3403], ["H", 0.8333, 0.0, 0.3403], ["H", 0.6667, 0.1667, 0.3403], ["H", 0.8333, 0.5, 0.3403], ["H", 0.0, 0.8333, 0.3403], ["H", 0.0, 0.3333, 0.3403], ["Si", 0.9975, 0.5017, 0.0029], ["Si", 0.1669, 0.831, 0.0016], ["Si", 0.0055, 0.9992, 0.9996], ["Si", 0.1551, 0.3344, 0.9992], ["Si", 0.3302, 0.6655, 0.0017], ["Si", 0.3284, 0.1751, 0.9997], ["Si", 0.4973, 0.5047, 0.9986], ["Si", 0.6617, 0.834, 0.0014], ["Si", 0.49, 0.9971, 0.0001], ["Si", 0.6617, 0.3229, 0.9963], ["Si", 0.8286, 0.6705, 0.0003], ["Si", 0.8311, 0.1673, 0.0008], ["C", 0.1657, 0.6662, 0.0152], ["C", 0.3284, 0.0048, 0.0135], ["C", 0.162, 0.1703, 0.0136], ["C", 0.3282, 0.4964, 0.0131], ["C", 0.4954, 0.8341, 0.0147], ["C", 0.5013, 0.3368, 0.0108], ["C", 0.6628, 0.6672, 0.0141], ["C", 0.8347, 0.9991, 0.0121], ["C", 0.6608, 0.1618, 0.0136], ["C", 0.8252, 0.4984, 0.0116], ["C", 0.9985, 0.8308, 0.0137], ["C", 0.9942, 0.333, 0.0155], ["Si", 0.1669, 0.6666, 0.0557], ["Si", 0.3328, 0.0014, 0.0548], ["Si", 0.1657, 0.1675, 0.0548], ["Si", 0.3323, 0.4988, 0.0546], ["Si", 0.4993, 0.8338, 0.0554], ["Si", 0.5009, 0.3342, 0.0538], ["Si", 0.6657, 0.6663, 0.0551], ["Si", 0.834, 0.0, 0.0545], ["Si", 0.6655, 0.166, 0.0547], ["Si", 0.8307, 0.4989, 0.0542], ["Si", 0.9997, 0.8329, 0.055], ["Si", 0.9993, 0.3329, 0.0556], ["C", 0.1667, 0.5, 0.0684], ["C", 0.3333, 0.8333, 0.0684], ["C", 0.1667, 1.0, 0.0684], ["C", 0.3333, 0.3333, 0.0684], ["C", 0.5, 0.6667, 0.0684], ["C", 0.5, 0.1667, 0.0684], ["C", 0.6667, 0.5, 0.0684], ["C", 0.8333, 0.8333, 0.0684], ["C", 0.6667, 1.0, 0.0684], ["C", 0.8333, 0.3333, 0.0684], ["C", 0.0, 0.6667, 0.0684], ["C", 0.0, 0.1667, 0.0684], ["Si", 0.1667, 0.5, 0.1096], ["Si", 0.3333, 0.8333, 0.1096], ["Si", 0.1667, 1.0, 0.1096], ["Si", 0.3333, 0.3333, 0.1096], ["Si", 0.5, 0.6667, 0.1096], ["Si", 0.5, 0.1667, 0.1096], ["Si", 0.6667, 0.5, 0.1096], ["Si", 0.8333, 0.8333, 0.1096], ["Si", 0.6667, 1.0, 0.1096], ["Si", 0.8333, 0.3333, 0.1096], ["Si", 0.0, 0.6667, 0.1096], ["Si", 0.0, 0.1667, 0.1096], ["C", 0.1667, 0.6667, 0.1234], ["C", 0.3333, 0.0, 0.1234], ["C", 0.1667, 0.1667, 0.1234], ["C", 0.3333, 0.5, 0.1234], ["C", 0.5, 0.8333, 0.1234], ["C", 0.5, 0.3333, 0.1234], ["C", 0.6667, 0.6667, 0.1234], ["C", 0.8333, 0.0, 0.1234], ["C", 0.6667, 0.1667, 0.1234], ["C", 0.8333, 0.5, 0.1234], ["C", 0.0, 0.8333, 0.1234], ["C", 0.0, 0.3333, 0.1234], ["Si", 0.1667, 0.6667, 0.1645], ["Si", 0.3333, 0.0, 0.1645], ["Si", 0.1667, 0.1667, 0.1645], ["Si", 0.3333, 0.5, 0.1645], ["Si", 0.5, 0.8333, 0.1645], ["Si", 0.5, 0.3333, 0.1645], ["Si", 0.6667, 0.6667, 0.1645], ["Si", 0.8333, 0.0, 0.1645], ["Si", 0.6667, 0.1667, 0.1645], ["Si", 0.8333, 0.5, 0.1645], ["Si", 0.0, 0.8333, 0.1645], ["Si", 0.0, 0.3333, 0.1645], ["C", 1.0, 0.5, 0.178], ["C", 0.1667, 0.8333, 0.178], ["C", 0.0, 0.0, 0.178], ["C", 0.1667, 0.3333, 0.178], ["C", 0.3333, 0.6667, 0.178], ["C", 0.3333, 0.1667, 0.178], ["C", 0.5, 0.5, 0.178], ["C", 0.6667, 0.8333, 0.178], ["C", 0.5, 1.0, 0.178], ["C", 0.6667, 0.3333, 0.178], ["C", 0.8333, 0.6667, 0.178], ["C", 0.8333, 0.1667, 0.178], ["Si", 1.0, 0.5, 0.2193], ["Si", 0.1667, 0.8333, 0.2193], ["Si", 0.0, 0.0, 0.2193], ["Si", 0.1667, 0.3333, 0.2193], ["Si", 0.3333, 0.6667, 0.2193], ["Si", 0.3333, 0.1667, 0.2193], ["Si", 0.5, 0.5, 0.2193], ["Si", 0.6667, 0.8333, 0.2193], ["Si", 0.5, 1.0, 0.2193], ["Si", 0.6667, 0.3333, 0.2193], ["Si", 0.8333, 0.6667, 0.2193], ["Si", 0.8333, 0.1667, 0.2193], ["C", 0.1667, 0.6667, 0.233], ["C", 0.3333, 0.0, 0.233], ["C", 0.1667, 0.1667, 0.233], ["C", 0.3333, 0.5, 0.233], ["C", 0.5, 0.8333, 0.233], ["C", 0.5, 0.3333, 0.233], ["C", 0.6667, 0.6667, 0.233], ["C", 0.8333, 0.0, 0.233], ["C", 0.6667, 0.1667, 0.233], ["C", 0.8333, 0.5, 0.233], ["C", 0.0, 0.8333, 0.233], ["C", 0.0, 0.3333, 0.233], ["H", 0.1667, 0.6667, 0.2563], ["H", 0.3333, 0.0, 0.2563], ["H", 0.1667, 0.1667, 0.2563], ["H", 0.3333, 0.5, 0.2563], ["H", 0.5, 0.8333, 0.2563], ["H", 0.5, 0.3333, 0.2563], ["H", 0.6667, 0.6667, 0.2563], ["H", 0.8333, 0.0, 0.2563], ["H", 0.6667, 0.1667, 0.2563], ["H", 0.8333, 0.5, 0.2563], ["H", 0.0, 0.8333, 0.2563], ["H", 0.0, 0.3333, 0.2563], ["Si", 0.7512, 0.6731, 0.7615], ["Si", 0.365, 0.9176, 0.7872], ["O", 0.1922, 0.8374, 0.7769], ["N", 0.1036, 0.667, 0.8228], ["O", 0.5064, 0.5299, 0.6304], ["O", 0.0412, 0.9932, 0.9645], ["O", 0.3125, 0.1987, 0.9645], ["O", 0.3859, 0.8733, 0.6801], ["O", 0.1185, 0.3338, 0.9635], ["O", 0.0624, 0.2932, 0.7453], ["N", 0.8311, 0.1855, 0.9633], ["Si", 0.4936, 0.682, 0.9512], ["O", 0.7881, 0.822, 0.7798], ["Si", 0.5481, 0.9752, 0.6943], ["N", 0.0178, 0.7761, 0.7155], ["O", 0.5002, 0.5384, 0.9628], ["Si", 0.9703, 0.0283, 0.8965], ["O", 0.8049, 0.1599, 0.6313], ["O", 0.4816, 0.6089, 0.6805], ["O", 0.2994, 0.7922, 0.9174], ["O", 0.4591, 0.083, 0.7753], ["O", 0.8772, 0.6332, 0.9151], ["Si", 0.0441, 0.7534, 0.7979], ["O", 0.4643, 0.2866, 0.6806], ["O", 0.665, 0.0397, 0.9197], ["Si", 0.4347, 0.4313, 0.7804], ["O", 0.7349, 0.3789, 0.888], ["Si", 0.8895, 0.4906, 0.9014], ["Si", 0.5856, 0.7164, 0.7071], ["N", 0.2414, 0.5073, 0.9002], ["Si", 0.6219, 0.3088, 0.6929], ["Si", 0.266, 0.7649, 0.6562], ["Si", 0.7789, 0.0556, 0.8541], ["O", 0.9624, 0.5036, 0.6326], ["O", 0.2029, 0.4605, 0.7019], ["Si", 0.1267, 0.1903, 0.7549], ["O", 0.4337, 0.821, 0.777], ["O", 0.0331, 0.0955, 0.7831], ["Si", 0.1488, 0.9649, 0.7145], ["Si", 0.1181, 0.9573, 0.8475], ["N", 0.7986, 0.4943, 0.6854], ["N", 0.4831, 0.9977, 0.9618], ["O", 0.917, 0.1254, 0.8796], ["O", 0.0096, 0.9452, 0.8728], ["O", 0.4266, 0.3477, 0.8095], ["O", 0.2047, 0.0158, 0.6812], ["Si", 0.3913, 0.6666, 0.7637], ["O", 0.3174, 0.3701, 0.8585], ["O", 0.9788, 0.9779, 0.6319], ["N", 0.3556, 0.6946, 0.6357], ["O", 0.1091, 0.1323, 0.917], ["Si", 0.2569, 0.7938, 0.8438], ["N", 0.2195, 0.4125, 0.6397], ["Si", 0.3408, 0.6865, 0.8989], ["O", 0.2026, 0.8371, 0.6329], ["Si", 0.8373, 0.8272, 0.6426], ["Si", 0.6618, 0.1631, 0.6435], ["O", 0.5212, 0.0205, 0.6299], ["O", 0.3398, 0.7343, 0.8642], ["O", 0.6059, 0.5213, 0.7707], ["Si", 0.3855, 0.2797, 0.8411], ["O", 0.4913, 0.6897, 0.736], ["O", 0.227, 0.5813, 0.7536], ["O", 0.0112, 0.5707, 0.8768], ["Si", 0.9609, 0.497, 0.6684], ["O", 0.2446, 0.1199, 0.8405], ["O", 0.6325, 0.8811, 0.6947], ["N", 0.72, 0.6796, 0.723], ["O", 0.1864, 0.8215, 0.9667], ["N", 0.7009, 0.151, 0.8501], ["N", 0.9117, 0.6647, 0.7707], ["N", 0.9832, 0.4958, 0.7303], ["O", 0.0029, 0.4969, 0.9678], ["O", 0.9369, 0.3897, 0.9201], ["O", 0.6737, 0.9014, 0.872], ["O", 0.6952, 0.8344, 0.6313], ["Si", 0.1829, 0.0878, 0.9429], ["O", 0.8356, 0.6853, 0.629], ["Si", 0.1336, 0.3553, 0.6733], ["O", 0.6393, 0.8192, 0.966], ["O", 0.3041, 0.3035, 0.7602], ["Si", 0.8424, 0.6773, 0.6983], ["Si", 0.3152, 0.9034, 0.9425], ["O", 0.532, 0.2867, 0.8524], ["Si", 0.2169, 0.4343, 0.8684], ["N", 0.5106, 0.7335, 0.9156], ["Si", 0.3973, 0.5663, 0.6488], ["Si", 0.9139, 0.9515, 0.801], ["Si", 0.6646, 0.8931, 0.9069], ["Si", 0.2956, 0.181, 0.6685], ["O", 0.8414, 0.0044, 0.8257], ["N", 0.8269, 0.881, 0.9169], ["O", 0.5773, 0.2682, 0.7278], ["Si", 0.8453, 0.7456, 0.9312], ["O", 0.0935, 0.0651, 0.7306], ["O", 0.9747, 0.3496, 0.6737], ["O", 0.2573, 0.0047, 0.9273], ["N", 0.0136, 0.8759, 0.8167], ["O", 0.6644, 0.3091, 0.631], ["O", 0.0975, 0.4259, 0.8453], ["O", 0.3696, 0.9185, 0.8221], ["Si", 0.9987, 0.6468, 0.7405], ["Si", 0.1139, 0.4544, 0.7319], ["O", 0.5359, 0.0052, 0.7282], ["O", 0.3199, 0.171, 0.6339], ["Si", 0.9783, 0.3499, 0.9514], ["O", 0.303, 0.0172, 0.7303], ["N", 0.6356, 0.1563, 0.6799], ["Si", 0.6939, 0.2978, 0.8551], ["O", 0.8426, 0.7982, 0.6764], ["O", 0.1932, 0.8752, 0.8629], ["O", 0.8255, 0.7014, 0.9644], ["O", 0.1803, 0.2323, 0.6787], ["O", 0.6532, 0.2815, 0.9605], ["Si", 0.6571, 0.1271, 0.9489], ["O", 0.4038, 0.5625, 0.7877], ["Si", 0.0023, 0.5138, 0.8433], ["O", 0.3481, 0.6692, 0.966], ["O", 0.1198, 0.645, 0.6741], ["O", 0.8323, 0.4279, 0.8347], ["Si", 0.4709, 0.1039, 0.7401]]}, "structure_after_r2scan": {"lattice_angstrom": [[9.228, 5.328, 0.0], [-9.228, 5.328, 0.0], [0.0, 0.0, 45.935]], "sites_fractional": [["Si", 0.9954, 0.5001, 0.5981], ["Si", 0.1753, 0.8343, 0.5976], ["Si", 0.0026, 0.0008, 0.5965], ["Si", 0.1791, 0.3498, 0.6018], ["Si", 0.3386, 0.6729, 0.5974], ["Si", 0.3332, 0.1682, 0.5983], ["Si", 0.5059, 0.5061, 0.5949], ["Si", 0.6726, 0.8348, 0.5957], ["Si", 0.5045, 0.0032, 0.5943], ["Si", 0.6677, 0.3316, 0.5956], ["Si", 0.8367, 0.6677, 0.5937], ["Si", 0.834, 0.1662, 0.5957], ["C", 0.1672, 0.6651, 0.5839], ["C", 0.336, 0.0036, 0.5832], ["C", 0.1687, 0.1735, 0.5857], ["C", 0.3377, 0.5058, 0.5831], ["C", 0.5046, 0.8358, 0.5829], ["C", 0.5008, 0.3343, 0.5839], ["C", 0.6707, 0.6693, 0.581], ["C", 0.8373, 0.0022, 0.5823], ["C", 0.6702, 0.1687, 0.5807], ["C", 0.8327, 0.4993, 0.5823], ["C", 0.0084, 0.8364, 0.5828], ["C", 0.0048, 0.3365, 0.5857], ["Si", 0.1664, 0.6658, 0.5424], ["Si", 0.3332, 0.0007, 0.542], ["Si", 0.1667, 0.1686, 0.543], ["Si", 0.333, 0.5005, 0.5422], ["Si", 0.5009, 0.8332, 0.5417], ["Si", 0.4998, 0.3329, 0.5421], ["Si", 0.6669, 0.6671, 0.5409], ["Si", 0.8339, 0.0003, 0.5416], ["Si", 0.6673, 0.167, 0.5409], ["Si", 0.8331, 0.4994, 0.5415], ["Si", 0.0024, 0.8342, 0.5418], ["Si", 0.0019, 0.334, 0.543], ["C", 0.1667, 0.5, 0.5282], ["C", 0.3333, 0.8333, 0.5282], ["C", 0.1667, 1.0, 0.5282], ["C", 0.3333, 0.3333, 0.5282], ["C", 0.5, 0.6667, 0.5282], ["C", 0.5, 0.1667, 0.5282], ["C", 0.6667, 0.5, 0.5282], ["C", 0.8333, 0.8333, 0.5282], ["C", 0.6667, 1.0, 0.5282], ["C", 0.8333, 0.3333, 0.5282], ["C", 0.0, 0.6667, 0.5282], ["C", 0.0, 0.1667, 0.5282], ["Si", 0.1667, 0.5, 0.487], ["Si", 0.3333, 0.8333, 0.487], ["Si", 0.1667, 1.0, 0.487], ["Si", 0.3333, 0.3333, 0.487], ["Si", 0.5, 0.6667, 0.487], ["Si", 0.5, 0.1667, 0.487], ["Si", 0.6667, 0.5, 0.487], ["Si", 0.8333, 0.8333, 0.487], ["Si", 0.6667, 1.0, 0.487], ["Si", 0.8333, 0.3333, 0.487], ["Si", 0.0, 0.6667, 0.487], ["Si", 0.0, 0.1667, 0.487], ["C", 0.1667, 0.6667, 0.4732], ["C", 0.3333, 0.0, 0.4732], ["C", 0.1667, 0.1667, 0.4732], ["C", 0.3333, 0.5, 0.4732], ["C", 0.5, 0.8333, 0.4732], ["C", 0.5, 0.3333, 0.4732], ["C", 0.6667, 0.6667, 0.4732], ["C", 0.8333, 0.0, 0.4732], ["C", 0.6667, 0.1667, 0.4732], ["C", 0.8333, 0.5, 0.4732], ["C", 0.0, 0.8333, 0.4732], ["C", 0.0, 0.3333, 0.4732], ["Si", 0.1667, 0.6667, 0.4321], ["Si", 0.3333, 0.0, 0.4321], ["Si", 0.1667, 0.1667, 0.4321], ["Si", 0.3333, 0.5, 0.4321], ["Si", 0.5, 0.8333, 0.4321], ["Si", 0.5, 0.3333, 0.4321], ["Si", 0.6667, 0.6667, 0.4321], ["Si", 0.8333, 0.0, 0.4321], ["Si", 0.6667, 0.1667, 0.4321], ["Si", 0.8333, 0.5, 0.4321], ["Si", 0.0, 0.8333, 0.4321], ["Si", 0.0, 0.3333, 0.4321], ["C", 1.0, 0.5, 0.4186], ["C", 0.1667, 0.8333, 0.4186], ["C", 0.0, 0.0, 0.4186], ["C", 0.1667, 0.3333, 0.4186], ["C", 0.3333, 0.6667, 0.4186], ["C", 0.3333, 0.1667, 0.4186], ["C", 0.5, 0.5, 0.4186], ["C", 0.6667, 0.8333, 0.4186], ["C", 0.5, 1.0, 0.4186], ["C", 0.6667, 0.3333, 0.4186], ["C", 0.8333, 0.6667, 0.4186], ["C", 0.8333, 0.1667, 0.4186], ["Si", 1.0, 0.5, 0.3773], ["Si", 0.1667, 0.8333, 0.3773], ["Si", 0.0, 0.0, 0.3773], ["Si", 0.1667, 0.3333, 0.3773], ["Si", 0.3333, 0.6667, 0.3773], ["Si", 0.3333, 0.1667, 0.3773], ["Si", 0.5, 0.5, 0.3773], ["Si", 0.6667, 0.8333, 0.3773], ["Si", 0.5, 1.0, 0.3773], ["Si", 0.6667, 0.3333, 0.3773], ["Si", 0.8333, 0.6667, 0.3773], ["Si", 0.8333, 0.1667, 0.3773], ["C", 0.1667, 0.6667, 0.3636], ["C", 0.3333, 0.0, 0.3636], ["C", 0.1667, 0.1667, 0.3636], ["C", 0.3333, 0.5, 0.3636], ["C", 0.5, 0.8333, 0.3636], ["C", 0.5, 0.3333, 0.3636], ["C", 0.6667, 0.6667, 0.3636], ["C", 0.8333, 0.0, 0.3636], ["C", 0.6667, 0.1667, 0.3636], ["C", 0.8333, 0.5, 0.3636], ["C", 0.0, 0.8333, 0.3636], ["C", 0.0, 0.3333, 0.3636], ["H", 0.1667, 0.6667, 0.3403], ["H", 0.3333, 0.0, 0.3403], ["H", 0.1667, 0.1667, 0.3403], ["H", 0.3333, 0.5, 0.3403], ["H", 0.5, 0.8333, 0.3403], ["H", 0.5, 0.3333, 0.3403], ["H", 0.6667, 0.6667, 0.3403], ["H", 0.8333, 0.0, 0.3403], ["H", 0.6667, 0.1667, 0.3403], ["H", 0.8333, 0.5, 0.3403], ["H", 0.0, 0.8333, 0.3403], ["H", 0.0, 0.3333, 0.3403], ["Si", 0.9976, 0.4997, 0.0024], ["Si", 0.1671, 0.8288, 0.0013], ["Si", 0.0057, 0.9971, 0.9996], ["Si", 0.1556, 0.3318, 0.9994], ["Si", 0.3305, 0.6631, 0.0016], ["Si", 0.3281, 0.1723, 0.9994], ["Si", 0.4974, 0.502, 0.9988], ["Si", 0.662, 0.8315, 0.0014], ["Si", 0.4901, 0.9949, 0.9998], ["Si", 0.662, 0.3206, 0.9961], ["Si", 0.8289, 0.6681, 0.0], ["Si", 0.8311, 0.1649, 0.0009], ["C", 0.1655, 0.664, 0.0151], ["C", 0.3285, 0.0028, 0.0134], ["C", 0.1625, 0.1685, 0.0138], ["C", 0.3282, 0.4944, 0.0133], ["C", 0.4956, 0.8324, 0.0147], ["C", 0.5012, 0.3345, 0.0107], ["C", 0.6633, 0.6653, 0.0142], ["C", 0.8348, 0.9972, 0.0122], ["C", 0.6609, 0.16, 0.0136], ["C", 0.8258, 0.4967, 0.0115], ["C", 0.9988, 0.8288, 0.0137], ["C", 0.9945, 0.3313, 0.0155], ["Si", 0.1668, 0.6661, 0.0555], ["Si", 0.3327, 0.001, 0.0546], ["Si", 0.1657, 0.1672, 0.0547], ["Si", 0.3321, 0.4982, 0.0546], ["Si", 0.4992, 0.8335, 0.0552], ["Si", 0.5009, 0.3338, 0.0537], ["Si", 0.6658, 0.6659, 0.0549], ["Si", 0.834, 0.9995, 0.0544], ["Si", 0.6653, 0.1655, 0.0546], ["Si", 0.8307, 0.4986, 0.054], ["Si", 0.9998, 0.8324, 0.0548], ["Si", 0.9993, 0.3327, 0.0555], ["C", 0.1667, 0.5, 0.0684], ["C", 0.3333, 0.8333, 0.0684], ["C", 0.1667, 1.0, 0.0684], ["C", 0.3333, 0.3333, 0.0684], ["C", 0.5, 0.6667, 0.0684], ["C", 0.5, 0.1667, 0.0684], ["C", 0.6667, 0.5, 0.0684], ["C", 0.8333, 0.8333, 0.0684], ["C", 0.6667, 1.0, 0.0684], ["C", 0.8333, 0.3333, 0.0684], ["C", 0.0, 0.6667, 0.0684], ["C", 0.0, 0.1667, 0.0684], ["Si", 0.1667, 0.5, 0.1096], ["Si", 0.3333, 0.8333, 0.1096], ["Si", 0.1667, 1.0, 0.1096], ["Si", 0.3333, 0.3333, 0.1096], ["Si", 0.5, 0.6667, 0.1096], ["Si", 0.5, 0.1667, 0.1096], ["Si", 0.6667, 0.5, 0.1096], ["Si", 0.8333, 0.8333, 0.1096], ["Si", 0.6667, 1.0, 0.1096], ["Si", 0.8333, 0.3333, 0.1096], ["Si", 0.0, 0.6667, 0.1096], ["Si", 0.0, 0.1667, 0.1096], ["C", 0.1667, 0.6667, 0.1234], ["C", 0.3333, 0.0, 0.1234], ["C", 0.1667, 0.1667, 0.1234], ["C", 0.3333, 0.5, 0.1234], ["C", 0.5, 0.8333, 0.1234], ["C", 0.5, 0.3333, 0.1234], ["C", 0.6667, 0.6667, 0.1234], ["C", 0.8333, 0.0, 0.1234], ["C", 0.6667, 0.1667, 0.1234], ["C", 0.8333, 0.5, 0.1234], ["C", 0.0, 0.8333, 0.1234], ["C", 0.0, 0.3333, 0.1234], ["Si", 0.1667, 0.6667, 0.1645], ["Si", 0.3333, 0.0, 0.1645], ["Si", 0.1667, 0.1667, 0.1645], ["Si", 0.3333, 0.5, 0.1645], ["Si", 0.5, 0.8333, 0.1645], ["Si", 0.5, 0.3333, 0.1645], ["Si", 0.6667, 0.6667, 0.1645], ["Si", 0.8333, 0.0, 0.1645], ["Si", 0.6667, 0.1667, 0.1645], ["Si", 0.8333, 0.5, 0.1645], ["Si", 0.0, 0.8333, 0.1645], ["Si", 0.0, 0.3333, 0.1645], ["C", 1.0, 0.5, 0.178], ["C", 0.1667, 0.8333, 0.178], ["C", 0.0, 0.0, 0.178], ["C", 0.1667, 0.3333, 0.178], ["C", 0.3333, 0.6667, 0.178], ["C", 0.3333, 0.1667, 0.178], ["C", 0.5, 0.5, 0.178], ["C", 0.6667, 0.8333, 0.178], ["C", 0.5, 1.0, 0.178], ["C", 0.6667, 0.3333, 0.178], ["C", 0.8333, 0.6667, 0.178], ["C", 0.8333, 0.1667, 0.178], ["Si", 1.0, 0.5, 0.2193], ["Si", 0.1667, 0.8333, 0.2193], ["Si", 0.0, 0.0, 0.2193], ["Si", 0.1667, 0.3333, 0.2193], ["Si", 0.3333, 0.6667, 0.2193], ["Si", 0.3333, 0.1667, 0.2193], ["Si", 0.5, 0.5, 0.2193], ["Si", 0.6667, 0.8333, 0.2193], ["Si", 0.5, 1.0, 0.2193], ["Si", 0.6667, 0.3333, 0.2193], ["Si", 0.8333, 0.6667, 0.2193], ["Si", 0.8333, 0.1667, 0.2193], ["C", 0.1667, 0.6667, 0.233], ["C", 0.3333, 0.0, 0.233], ["C", 0.1667, 0.1667, 0.233], ["C", 0.3333, 0.5, 0.233], ["C", 0.5, 0.8333, 0.233], ["C", 0.5, 0.3333, 0.233], ["C", 0.6667, 0.6667, 0.233], ["C", 0.8333, 0.0, 0.233], ["C", 0.6667, 0.1667, 0.233], ["C", 0.8333, 0.5, 0.233], ["C", 0.0, 0.8333, 0.233], ["C", 0.0, 0.3333, 0.233], ["H", 0.1667, 0.6667, 0.2563], ["H", 0.3333, 0.0, 0.2563], ["H", 0.1667, 0.1667, 0.2563], ["H", 0.3333, 0.5, 0.2563], ["H", 0.5, 0.8333, 0.2563], ["H", 0.5, 0.3333, 0.2563], ["H", 0.6667, 0.6667, 0.2563], ["H", 0.8333, 0.0, 0.2563], ["H", 0.6667, 0.1667, 0.2563], ["H", 0.8333, 0.5, 0.2563], ["H", 0.0, 0.8333, 0.2563], ["H", 0.0, 0.3333, 0.2563], ["Si", 0.7517, 0.6577, 0.7613], ["Si", 0.3628, 0.9012, 0.7866], ["O", 0.1891, 0.8173, 0.776], ["N", 0.1028, 0.6504, 0.8227], ["O", 0.5082, 0.5262, 0.6301], ["O", 0.0435, 0.9919, 0.9648], ["O", 0.3129, 0.1948, 0.9642], ["O", 0.3898, 0.865, 0.68], ["O", 0.1189, 0.3292, 0.9638], ["O", 0.0622, 0.2778, 0.7444], ["N", 0.8309, 0.1823, 0.9635], ["Si", 0.4942, 0.6769, 0.9512], ["O", 0.7868, 0.8055, 0.78], ["Si", 0.5525, 0.965, 0.6943], ["N", 0.0209, 0.7664, 0.7152], ["O", 0.5002, 0.5337, 0.9631], ["Si", 0.97, 0.0167, 0.8963], ["O", 0.8047, 0.1536, 0.631], ["O", 0.4829, 0.5999, 0.6806], ["O", 0.301, 0.7861, 0.9172], ["O", 0.4565, 0.0667, 0.775], ["O", 0.8687, 0.6142, 0.9152], ["Si", 0.0423, 0.7367, 0.7978], ["O", 0.4662, 0.2746, 0.6806], ["O", 0.6676, 0.0352, 0.9197], ["Si", 0.4368, 0.417, 0.7809], ["O", 0.7339, 0.3597, 0.8881], ["Si", 0.8872, 0.477, 0.9011], ["Si", 0.5886, 0.7057, 0.7073], ["N", 0.2455, 0.4993, 0.9001], ["Si", 0.6247, 0.2978, 0.6931], ["Si", 0.2696, 0.7586, 0.656], ["Si", 0.7792, 0.0418, 0.8535], ["O", 0.9633, 0.4954, 0.6327], ["O", 0.207, 0.4492, 0.7018], ["Si", 0.127, 0.1768, 0.755], ["O", 0.4333, 0.8056, 0.7773], ["O", 0.0309, 0.0797, 0.7827], ["Si", 0.1518, 0.9535, 0.714], ["Si", 0.1173, 0.9421, 0.8476], ["N", 0.802, 0.4838, 0.6854], ["N", 0.4839, 0.9951, 0.9615], ["O", 0.9177, 0.1129, 0.8787], ["O", 0.0118, 0.9323, 0.8735], ["O", 0.4289, 0.3334, 0.8099], ["O", 0.2067, 0.0052, 0.6808], ["Si", 0.3951, 0.6519, 0.7641], ["O", 0.3155, 0.3545, 0.8586], ["O", 0.9791, 0.9726, 0.632], ["N", 0.3573, 0.6874, 0.6355], ["O", 0.1088, 0.1252, 0.9166], ["Si", 0.2549, 0.7786, 0.8435], ["N", 0.222, 0.4055, 0.6396], ["Si", 0.3418, 0.6782, 0.8987], ["O", 0.2063, 0.8312, 0.6328], ["Si", 0.8385, 0.8219, 0.643], ["Si", 0.6626, 0.1568, 0.6434], ["O", 0.5211, 0.016, 0.6297], ["O", 0.3422, 0.7249, 0.8641], ["O", 0.6063, 0.5047, 0.7701], ["Si", 0.3848, 0.2643, 0.8414], ["O", 0.4957, 0.6793, 0.7364], ["O", 0.2315, 0.5624, 0.7542], ["O", 0.0088, 0.5581, 0.8767], ["Si", 0.9647, 0.4889, 0.6686], ["O", 0.2443, 0.1045, 0.8405], ["O", 0.6361, 0.8702, 0.6947], ["N", 0.7224, 0.6675, 0.7229], ["O", 0.1886, 0.8172, 0.9666], ["N", 0.7014, 0.1367, 0.8487], ["N", 0.9127, 0.6513, 0.7703], ["N", 0.9945, 0.4928, 0.7295], ["O", 0.0026, 0.4918, 0.9674], ["O", 0.9394, 0.3801, 0.9199], ["O", 0.6722, 0.8912, 0.8722], ["O", 0.6973, 0.8299, 0.6314], ["Si", 0.1831, 0.0825, 0.9427], ["O", 0.8369, 0.6813, 0.6289], ["Si", 0.137, 0.346, 0.6731], ["O", 0.6392, 0.815, 0.966], ["O", 0.3035, 0.2905, 0.761], ["Si", 0.8455, 0.6669, 0.6983], ["Si", 0.3163, 0.8977, 0.9421], ["O", 0.5308, 0.2705, 0.8529], ["Si", 0.217, 0.4206, 0.8689], ["N", 0.5114, 0.7273, 0.9158], ["Si", 0.3992, 0.5599, 0.6488], ["Si", 0.9134, 0.9353, 0.8007], ["Si", 0.6654, 0.8864, 0.9071], ["Si", 0.2979, 0.171, 0.6684], ["O", 0.8418, 0.9876, 0.8258], ["N", 0.8267, 0.8714, 0.9166], ["O", 0.5782, 0.2552, 0.7278], ["Si", 0.842, 0.7323, 0.9307], ["O", 0.0996, 0.055, 0.7304], ["O", 0.9786, 0.3411, 0.6736], ["O", 0.2573, 0.9989, 0.9272], ["N", 0.0141, 0.8613, 0.8166], ["O", 0.6644, 0.3025, 0.631], ["O", 0.0962, 0.4111, 0.846], ["O", 0.3632, 0.9037, 0.8215], ["Si", 0.0084, 0.6415, 0.7407], ["Si", 0.1173, 0.4415, 0.7319], ["O", 0.5405, 0.9939, 0.7282], ["O", 0.3206, 0.164, 0.6337], ["Si", 0.9791, 0.3441, 0.9515], ["O", 0.3059, 0.0014, 0.7295], ["N", 0.6388, 0.1469, 0.6798], ["Si", 0.6928, 0.2818, 0.8549], ["O", 0.8442, 0.7883, 0.6765], ["O", 0.19, 0.8578, 0.8629], ["O", 0.8259, 0.6933, 0.9642], ["O", 0.1814, 0.2214, 0.6782], ["O", 0.6538, 0.2778, 0.9604], ["Si", 0.6579, 0.1233, 0.9486], ["O", 0.4115, 0.5516, 0.7885], ["Si", 0.0008, 0.4986, 0.8433], ["O", 0.3492, 0.6655, 0.966], ["O", 0.1244, 0.637, 0.6737], ["O", 0.8307, 0.4143, 0.835], ["Si", 0.4728, 0.0902, 0.7399]]}, "definitions": "The barrier for holes is the channel's valence edge less the insulator's, and that for electrons is the insulator's conduction edge less the channel's. By our own rule, the glass's valence edge passes over one filled level for every 20 anions, which in oxides usually puts it 0.2 to 0.7 eV under the highest, and with nitrogen can put it further. Its conduction edge passes over up to as many empty levels that are spread over fewer than ten atoms.", "run_times": ["r²SCAN and HSE06 on the channel's crystal (8 atoms): 8 s on 16 vCPUs (Intel Xeon).", "melt, quench and vibrations of the glass with PET-MAD, 6 runs (121 atoms): 1,526 to 1,768 s each on 4 vCPUs (Intel Xeon).", "r²SCAN relaxation of the glass in the DFT code, 6 runs (121 atoms): 119 to 493 s each on 16 vCPUs (AMD EPYC, Intel Xeon).", "levels of the glass in the DFT code, once with HSE06 and twice with dielectric-dependent PBE0, 6 runs (121 atoms): 172 to 542 s each on 16 vCPUs (AMD EPYC, Intel Xeon).", "melt and quench of the insulator on the channel with PET-MAD, 10 runs (289 atoms): 867 to 2,066 s each on 16 vCPUs (AMD EPYC, Intel Xeon).", "r²SCAN relaxation of the stack in the DFT code, 10 runs (385 atoms): 132 to 628 s each on 16 vCPUs (AMD EPYC, Intel Xeon)."]}